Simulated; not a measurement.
{"series": "Permittivity and gap: rutile TiO₂ with n times 2 Al for Ti and 1 O vacancy, in the lowest arrangement found, as a (110) film strained 50% of the way to the lattice of SnO₂", "what_changes": "the share", "about": "These values are gathered from the members' own records, and the series may have further members that aren't given here. A pair of members is compared in the methods that have both. The methods disagree on it if two put it in opposite orders, each by more than any stated margin, and it's otherwise too close to tell if one is within that margin. Signs are counted likewise. A percentage is null where the mean size is within the margin. Agreement between methods doesn't show that they're right.", "quantities": [{"quantity": "1000 over the static permittivity normal to the film", "methods_and_checks": [{"for": ["n = 0"], "about": "DFT in VASP at 0 K, in small ordered cells, from structures that the learned potential PET-MAD proposed. Each functional has its own relaxations. A ferroelectric cell's permittivity is that of one frozen domain. So a dopant or strain that makes it more polar can lower it here, and yet raise it at room temperature, by bringing the Curie point nearer. No such permittivity has a check against measurements. Of the checks against measurements that bear on such cells, r²SCAN+rVV10 passed 1 and missed 3, as the members' records say. Undoped rutile TiO₂ is much too soft here. Its permittivity in r²SCAN+rVV10 is about 270 along a and 440 along c, against a measured 90 and 167 at room temperature, and 115 and 251 at 4 K (Samara and Peercy). So it probably turns polar too readily with strain or dopants. In PBEsol even the stress-free crystal distorts, by its vibration at (½, ½, ¼), which the real one doesn't."}, {"for": ["n = 1 in 16 formula units, Ti₁₄Al₂O₃₁", "n = 1 in 8 formula units, Ti₆Al₂O₁₅"], "about": "DFT in VASP at 0 K, in small ordered cells, from structures that the learned potential PET-MAD proposed. Each functional has its own relaxations. A ferroelectric cell's permittivity is that of one frozen domain. So a dopant or strain that makes it more polar can lower it here, and yet raise it at room temperature, by bringing the Curie point nearer. No such permittivity has a check against measurements. Of the checks against measurements that bear on such cells, r²SCAN+rVV10 passed 1 and missed 4, as the members' records say. It missed the check of changes with doping and alloying. A doped cell is one arrangement in one shape of cell, either of which can decide the sign of a change. Undoped rutile TiO₂ is much too soft here. Its permittivity in r²SCAN+rVV10 is about 270 along a and 440 along c, against a measured 90 and 167 at room temperature, and 115 and 251 at 4 K (Samara and Peercy). So it probably turns polar too readily with strain or dopants. In PBEsol even the stress-free crystal distorts, by its vibration at (½, ½, ¼), which the real one doesn't."}], "members": [{"member": "n = 0", "note": "By formal charges, its ions' shifts give a polarisation in µC/cm² of 23.3 in r²SCAN+rVV10, 40 in PBEsol and 33.1 in the LDA. Its own record lists a doubt.", "r²SCAN+rVV10": 10.1, "LDA": 15.4}, {"member": "n = 1 in 16 formula units, Ti₁₄Al₂O₃₁", "note": "Its own record lists a doubt."}, {"member": "n = 1 in 8 formula units, Ti₆Al₂O₁₅", "note": "As the cell repeats, its added Al atoms form endless sheets of sites under 4.7 Å apart. By formal charges, its ions' shifts give a polarisation in µC/cm² of 20.3 in r²SCAN+rVV10, 23.9 in PBEsol and 22.2 in the LDA. Since the film keeps the shear of its dopants' order, lengths in its plane differ by up to 1.5% in r²SCAN+rVV10 from those of an unsheared film on that electrode, whose permittivity could differ by tens of percent. Its own record lists a doubt.", "r²SCAN+rVV10": 20.2, "LDA": 14.5}]}, {"quantity": "1000 over the mean static permittivity", "methods_and_checks": [{"for": ["n = 0"], "about": "DFT in VASP at 0 K, in small ordered cells, from structures that the learned potential PET-MAD proposed. Each functional has its own relaxations. A ferroelectric cell's permittivity is that of one frozen domain. So a dopant or strain that makes it more polar can lower it here, and yet raise it at room temperature, by bringing the Curie point nearer. No such permittivity has a check against measurements. Of the checks against measurements that bear on such cells, r²SCAN+rVV10 passed 1 and missed 3, as the members' records say. Undoped rutile TiO₂ is much too soft here. Its permittivity in r²SCAN+rVV10 is about 270 along a and 440 along c, against a measured 90 and 167 at room temperature, and 115 and 251 at 4 K (Samara and Peercy). So it probably turns polar too readily with strain or dopants. In PBEsol even the stress-free crystal distorts, by its vibration at (½, ½, ¼), which the real one doesn't."}, {"for": ["n = 1 in 16 formula units, Ti₁₄Al₂O₃₁", "n = 1 in 8 formula units, Ti₆Al₂O₁₅"], "about": "DFT in VASP at 0 K, in small ordered cells, from structures that the learned potential PET-MAD proposed. Each functional has its own relaxations. A ferroelectric cell's permittivity is that of one frozen domain. So a dopant or strain that makes it more polar can lower it here, and yet raise it at room temperature, by bringing the Curie point nearer. No such permittivity has a check against measurements. Of the checks against measurements that bear on such cells, r²SCAN+rVV10 passed 1 and missed 4, as the members' records say. It missed the check of changes with doping and alloying. A doped cell is one arrangement in one shape of cell, either of which can decide the sign of a change. Undoped rutile TiO₂ is much too soft here. Its permittivity in r²SCAN+rVV10 is about 270 along a and 440 along c, against a measured 90 and 167 at room temperature, and 115 and 251 at 4 K (Samara and Peercy). So it probably turns polar too readily with strain or dopants. In PBEsol even the stress-free crystal distorts, by its vibration at (½, ½, ¼), which the real one doesn't."}], "members": [{"member": "n = 0", "note": "By formal charges, its ions' shifts give a polarisation in µC/cm² of 23.3 in r²SCAN+rVV10, 40 in PBEsol and 33.1 in the LDA. Its own record lists a doubt.", "LDA": 5.6}, {"member": "n = 1 in 16 formula units, Ti₁₄Al₂O₃₁", "note": "Its own record lists a doubt."}, {"member": "n = 1 in 8 formula units, Ti₆Al₂O₁₅", "note": "As the cell repeats, its added Al atoms form endless sheets of sites under 4.7 Å apart. By formal charges, its ions' shifts give a polarisation in µC/cm² of 20.3 in r²SCAN+rVV10, 23.9 in PBEsol and 22.2 in the LDA. Since the film keeps the shear of its dopants' order, lengths in its plane differ by up to 1.5% in r²SCAN+rVV10 from those of an unsheared film on that electrode, whose permittivity could differ by tens of percent. Its own record lists a doubt.", "LDA": 14.2}]}, {"quantity": "the permittivity between fields of ±1 MV/cm normal to the film", "methods_and_checks": [{"for": ["n = 0"], "about": "DFT in VASP at 0 K, in small ordered cells, from structures that the learned potential PET-MAD proposed. Each functional has its own relaxations. Of the checks against measurements that bear on such cells, r²SCAN+rVV10 passed none and missed 1, as the members' records say."}, {"for": ["n = 1 in 16 formula units, Ti₁₄Al₂O₃₁", "n = 1 in 8 formula units, Ti₆Al₂O₁₅"], "about": "DFT in VASP at 0 K, in small ordered cells, from structures that the learned potential PET-MAD proposed. Each functional has its own relaxations. Of the checks against measurements that bear on such cells, r²SCAN+rVV10 passed none and missed 1, as the members' records say. A doped cell is one arrangement in one shape of cell, either of which can decide the sign of a change."}], "members": [{"member": "n = 0", "note": "Its own record lists a doubt.", "r²SCAN+rVV10": 117.0, "LDA": 65.8}, {"member": "n = 1 in 16 formula units, Ti₁₄Al₂O₃₁", "note": "Its own record lists a doubt."}, {"member": "n = 1 in 8 formula units, Ti₆Al₂O₁₅", "note": "As the cell repeats, its added Al atoms form endless sheets of sites under 4.7 Å apart. Since the film keeps the shear of its dopants' order, lengths in its plane differ by up to 1.5% in r²SCAN+rVV10 from those of an unsheared film on that electrode, whose permittivity could differ by tens of percent. Its own record lists a doubt.", "r²SCAN+rVV10": 118.0, "LDA": 105.0}]}, {"quantity": "the gap, in eV", "methods_and_checks": [{"for": ["n = 0"], "about": "DFT in VASP at 0 K, in small ordered cells, from structures that the learned potential PET-MAD proposed. Each functional has its own relaxations, but for the hybrids and any G₀W₀, which are on the r²SCAN+rVV10 structures. Of the checks against measurements that bear on such cells, HSE06 passed 1 and missed none, as the members' records say."}, {"for": ["n = 1 in 16 formula units, Ti₁₄Al₂O₃₁", "n = 1 in 8 formula units, Ti₆Al₂O₁₅"], "about": "DFT in VASP at 0 K, in small ordered cells, from structures that the learned potential PET-MAD proposed. Each functional has its own relaxations, but for the hybrids and any G₀W₀, which are on the r²SCAN+rVV10 structures. Of the checks against measurements that bear on such cells, HSE06 passed 1 and missed none, as the members' records say. A doped cell is one arrangement in one shape of cell, either of which can decide the sign of a change."}], "members": [{"member": "n = 0", "note": "Its own record lists a doubt.", "r²SCAN+rVV10": 2.34, "LDA": 2.0, "HSE06": 3.51, "dielectric-dependent hybrid": 3.18}, {"member": "n = 1 in 16 formula units, Ti₁₄Al₂O₃₁", "note": "Its own record lists a doubt.", "r²SCAN+rVV10": 2.34, "LDA": 1.93, "HSE06": 3.55, "dielectric-dependent hybrid": 3.38}, {"member": "n = 1 in 8 formula units, Ti₆Al₂O₁₅", "note": "As the cell repeats, its added Al atoms form endless sheets of sites under 4.7 Å apart. Since the film keeps the shear of its dopants' order, lengths in its plane differ by up to 1.5% in r²SCAN+rVV10 from those of an unsheared film on that electrode, whose permittivity could differ by tens of percent. Its own record lists a doubt.", "r²SCAN+rVV10": 2.59, "LDA": 2.22, "HSE06": 3.81, "dielectric-dependent hybrid": 3.8}], "agreement": {"margin": 0.02, "all methods": {"on_each_member's_sign": {"agree": 3, "disagree": 0}, "on_each_pair's_order": {"agree": 2, "disagree": 1}}, "LDA against r²SCAN+rVV10": {"on_each_member's_sign": {"agree": 3, "disagree": 0}, "on_each_pair's_order": {"agree": 2, "disagree": 0, "too_close_to_tell": 1}, "mean_difference": -0.373, "mean_absolute_difference_as_percent_of_the_mean_size": 15.4, "mean_absolute_difference_in_changes_between_members_as_percent_of_their_mean_size": 28.0}, "HSE06 against r²SCAN+rVV10": {"on_each_member's_sign": {"agree": 3, "disagree": 0}, "on_each_pair's_order": {"agree": 2, "disagree": 0, "too_close_to_tell": 1}, "mean_difference": 1.2, "mean_absolute_difference_as_percent_of_the_mean_size": 49.5, "mean_absolute_difference_in_changes_between_members_as_percent_of_their_mean_size": 20.0}, "dielectric-dependent hybrid against r²SCAN+rVV10": {"on_each_member's_sign": {"agree": 3, "disagree": 0}, "on_each_pair's_order": {"agree": 2, "disagree": 0, "too_close_to_tell": 1}, "mean_difference": 1.03, "mean_absolute_difference_as_percent_of_the_mean_size": 42.5, "mean_absolute_difference_in_changes_between_members_as_percent_of_their_mean_size": 148.0}}}]}